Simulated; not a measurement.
{"formula": "Ni2Zn13", "space_group": "P-1", "property": "Bader charges", "method": {"name": "r²SCAN, with Bader's analysis of the density", "program": "our DFT code", "known_error": "In our tests on over 100 crystals, our DFT code's and VASP's mean charges of an element differed by 0.01 e in the median, and by about 0.3 e at most, in perchlorates, where our DFT code's match a calculation with all the electrons."}, "notes": ["Sites are numbered by element in the order of the structure's list, and are given only where an element's atoms differ by 0.05 e or more.", "A Bader charge is not an oxidation state: in a salt it's usually smaller, and in an alloy it also counts how the atoms share the space.", "Our own script averages the atoms' charges, and gives any maximum of the density on a bond between two like atoms of a non-metal or metalloid to those atoms.", "Electrons between the atoms, as in an electride, count as an atom's unless the density has a maximum there."], "values": {"mean_charges_e": {"Ni": -0.36, "Zn": 0.06}, "charges_of_unlike_sites_e": {"Zn1": 0.07, "Zn2": 0.06, "Zn3": 0.14, "Zn4": -0.05, "Zn5": 0.01, "Zn6": 0.08, "Zn7": 0.07}, "mean_basin_volumes_Å3": {"Ni": 13.5, "Zn": 13.8}}, "structure": {"cell": {"a": 4.578, "b": 6.761, "c": 7.106, "alpha": 105.02, "beta": 103.11, "gamma": 91.66}, "sites": [["Ni", "2i", 0.0817, 0.3639, 0.2527], ["Zn", "1a", 0, 0, 0], ["Zn", "2i", 0.1511, 0.7301, 0.485], ["Zn", "2i", 0.1791, 0.6543, 0.1058], ["Zn", "2i", 0.2529, 0.1152, 0.7489], ["Zn", "2i", 0.2967, 0.0686, 0.3768], ["Zn", "2i", 0.383, 0.4455, 0.6369], ["Zn", "2i", 0.4632, 0.7916, 0.8797]], "relaxed_in": "r²SCAN", "starting_structure": "a calculated one from the Alexandria database"}, "ground_state": {"method": "r²SCAN", "program": "our DFT code", "energy_above_hull_meV_per_atom": 64, "magnetic_order": "none"}, "run_times": {"this_property": ["Our DFT code, r²SCAN single point with Bader charges (15 atoms, 468 k-points): 44 s on 16 vCPUs (AMD EPYC)."]}}